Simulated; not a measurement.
{"formula": "Bi3NbO7", "space_group": "P-1", "property": "electronic permittivity and Born charges", "method": {"name": "HSE06 perturbation theory, with the ions held, on the structure from r²SCAN", "program": "dft", "known_error": "In our tests of HSE06 on 19 crystals without moments, the electronic permittivity was typically 2% from the measured one, and at worst 35% too low."}, "notes": ["The indices and the reflectance, at normal incidence, hold well below the gap and above the vibrations, and the polarisability is by Clausius and Mossotti's relation. A single permittivity is a mean over directions, and the single index and the reflectance follow from the mean electronic permittivity. The principal indices are listed lowest first, and the birefringence is their spread.", "Tensors have x along a and y in the plane of a and b, and a Born tensor is that of the atom at its site's listed position, with a row for each direction of the field. An element's sites are numbered in the structure's order.", "The values leave out spin–orbit coupling.", "The remaining notes are on the crystal's structure and ground state.", "With spin–orbit coupling a gap in r²SCAN is usually too narrow, so it needn't be nearer the real one than the gap without."], "caution": "Some of these results are doubtful; see the notes after them.", "values": {"electronic_permittivity": 5.69, "refractive_index": 2.38, "principal_refractive_indices": [2.358, 2.381, 2.415], "birefringence": 0.057, "reflectance_below_the_gap": 0.167, "electronic_polarisability_Å3_per_formula_unit": 23.9, "electronic_permittivity_tensor": [[5.7, -0.12, -0.07], [-0.12, 5.67, 0.01], [-0.07, 0.01, 5.68]], "born_charges_e": [{"site": "Bi1", "mean": 4.35, "tensor": [[4.23, -0.19, 0.07], [-0.57, 3.8, 0.23], [0, 0.21, 5.03]]}, {"site": "Bi2", "mean": 4.35, "tensor": [[4.03, -0.63, 0.13], [-0.88, 4.32, 0.42], [0.37, 0.43, 4.69]]}, {"site": "Bi3", "mean": 4.98, "tensor": [[4.94, 0.25, -0.55], [0.35, 5.15, -0.07], [-0.39, -0.01, 4.86]]}, {"site": "Nb1", "mean": 8.18, "tensor": [[8.81, -0.81, 0.09], [-0.22, 8.2, 0.41], [-0.15, 0.26, 7.53]]}, {"site": "Nb2", "mean": 8.28, "tensor": [[8.66, -0.43, 0.06], [0.22, 7.83, -0.28], [-0.36, -0.17, 8.35]]}, {"site": "O1", "mean": -3.4, "tensor": [[-2.15, 0.62, -0.18], [0.34, -2.64, -1.02], [-0.21, -0.97, -5.41]]}, {"site": "O2", "mean": -3.13, "tensor": [[-1.75, 1.04, -0.58], [0.53, -3.88, 1.0], [-0.42, 1.37, -3.76]]}, {"site": "O3", "mean": -3.14, "tensor": [[-1.9, 0.79, -0.01], [0.49, -4.97, -0.24], [0.14, -0.57, -2.57]]}, {"site": "O4", "mean": -3.32, "tensor": [[-5.24, 0.26, 1.14], [0.07, -1.9, -0.42], [1.58, -0.59, -2.83]]}, {"site": "O5", "mean": -3.22, "tensor": [[-5.26, -0.42, -0.52], [-0.49, -1.59, -0.44], [-0.83, -0.31, -2.81]]}, {"site": "O6", "mean": -2.88, "tensor": [[-3.01, -0.45, 0.37], [0.22, -3.03, -0.28], [0.43, -0.25, -2.58]]}, {"site": "O7", "mean": -2.82, "tensor": [[-2.61, -0.66, 0.04], [-0.06, -3.28, 0.75], [-0.41, 0.63, -2.56]]}]}, "structure": {"cell": {"a": 6.657, "b": 6.966, "c": 7.64, "alpha": 73.15, "beta": 88.9, "gamma": 75.6}, "sites": [["Bi", "2i", 0.2599, 0.4884, 0.3805], ["Bi", "2i", 0.2657, 0.5389, 0.8719], ["Bi", "2i", 0.4841, 0.0148, 0.7569], ["Nb", "1a", 0, 0, 0], ["Nb", "1b", 0, 0, 0.5], ["O", "2i", 0.0924, 0.9295, 0.7684], ["O", "2i", 0.1036, 0.6978, 0.1264], ["O", "2i", 0.0972, 0.697, 0.5278], ["O", "2i", 0.2752, 0.0392, 0.4337], ["O", "2i", 0.2753, 0.0501, 0.0331], ["O", "2i", 0.4736, 0.3819, 0.689], ["O", "2i", 0.4725, 0.3343, 0.1292]], "relaxed_in": "r²SCAN", "starting_structure": "a guess, made by putting other elements into another crystal's structure, and relaxing or resizing it with learned potentials"}, "ground_state": {"method": "r²SCAN", "program": "dft", "energy_above_hull_meV_per_atom": 0, "magnetic_order": "none"}, "notes_on_the_results": {"notes": ["Those differ slightly, which adds to the error of any difference between the runs, and can by itself fail a check.", "The field's k-mesh was a little too coarse. So HSE06's response is corrected by two thirds of the change that r²SCAN shows from that mesh to a converged one, since HSE06's electronic permittivity changed by about that share in our tests. Uncorrected, the mean electronic permittivity is 5.56.", "The structure's stability wasn't tested in HSE06. In r²SCAN a vibration at Γ is imaginary, at 79i cm⁻¹.", "The remaining notes are on the crystal's structure and ground state.", "Without spin–orbit coupling, a wide gap in r²SCAN of an oxide of Bi is typically within about 10% of the measured edge of absorption."]}, "run_times": {"this_property": ["HSE06 single point (22 atoms, 12 k-points): 18 s on 16 vCPUs (AMD EPYC).", "HSE06 DFPT permittivity and Born charges with their ground state (22 atoms, 12 k-points): 15 min on 16 vCPUs (AMD EPYC).", "r²SCAN DFPT permittivity and Born charges with their ground state (22 atoms, 12 k-points): 74 s on 16 vCPUs (AMD EPYC).", "r²SCAN DFPT permittivity and Born charges with their ground state (22 atoms, 36 k-points, further k-points of its own for the field's response): 54 s on 16 vCPUs (AMD EPYC).", "Together these used 4.7 vCPU-hours."]}}